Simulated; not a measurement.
{"series": "H2* → 2 H* on RuAl(100)", "what_changes": "the layer that covers the face", "about": "These values are gathered from the members' own records, and the series may have further members that aren't given here. A pair of members is compared in the methods that have both. The methods disagree on it if two put it in opposite orders, each by more than any stated margin, and it's otherwise too close to tell if one is within that margin. Signs are counted likewise. A percentage is null where the mean size is within the margin. Agreement between methods doesn't show that they're right.", "quantities": [{"quantity": "the top above the free molecule, in eV", "methods_and_checks": ["Plane-wave PAW DFT. rev-vdW-DF2 made the structures and vibrations, from starts that learned potentials proposed, and r²SCAN+rVV10, optB88-vdW and RPBE are single points on those structures. optB88-vdW is close kin to rev-vdW-DF2, so their agreement shows little. RPBE has no dispersion, so it binds large fragments too weakly, to the slab and to each other. A star marks what is adsorbed. Energies are electronic, with no zero-point energy unless they say so. PET-MAD ran with D3 dispersion. A covered cell keeps its whole layer, and no barrier to getting through that is counted. Against 15 barriers of small molecules on Ru, Rh, Ir and NiAl, derived from measurements (three are those of functionals that match molecular beams, one of them RPBE), the mean absolute error was 0.41 eV (46% of the mean size) in rev-vdW-DF2, 0.50 (55%) in r²SCAN+rVV10, 0.35 (39%) in optB88-vdW and 0.16 (18%) in RPBE. On average rev-vdW-DF2 put the 7 from the gas 0.56 eV (77%) too low, the 5 splittings on the surface 0.29 eV (31%) too low and the 3 recombinations 0.28 eV (22%) too high. In rev-vdW-DF2, 29 differences between them of over 0.2 eV (0.87 on average) were 58% off, and 86% had the right sign. So rev-vdW-DF2 missed our pass mark (0.2 eV and 25%, with differences under 50% off and 85% right in sign). RPBE met it. Trends between faces are barely tested. No measured case had a halogen, a precursor or a large ligand, or was on Mo or a silicide. That check is of clean faces. Among spectators only two values were checked, water's binding among O on Ru and CO's barrier to burning among O on Rh (with 0.44 of a layer, against the measured 0.5), and the mean absolute error was 0.18 eV (20% of the mean size) in rev-vdW-DF2, 0.33 (37%) in r²SCAN+rVV10, 0.18 (21%) in optB88-vdW and 0.27 (30%) in RPBE. These are too few for a pass."], "members": [{"member": "none", "rev-vdW-DF2": 0.81, "r²SCAN+rVV10": 0.8, "optB88-vdW": 0.86, "RPBE": 0.98}, {"member": "tmm*, 2 in the cell, or 1.9 a nm² (tmm is trimethylenemethane, C4H6)", "rev-vdW-DF2": 0.72, "r²SCAN+rVV10": 0.69, "optB88-vdW": 0.76, "RPBE": 0.94}, {"member": "N(CH3)2*, 4 in the cell, or 3.7 a nm²", "note": "Its own record lists doubts.", "rev-vdW-DF2": 0.86, "r²SCAN+rVV10": 0.83, "optB88-vdW": 0.9, "RPBE": 1.14}, {"member": "Cl*, 6 in the cell, or 5.6 a nm²", "note": "Its own record lists doubts.", "rev-vdW-DF2": 0.83, "r²SCAN+rVV10": 0.79, "optB88-vdW": 0.88, "RPBE": 1.09}, {"member": "I*, 6 in the cell, or 5.6 a nm²", "note": "Its own record lists doubts.", "rev-vdW-DF2": 0.85, "r²SCAN+rVV10": 0.83, "optB88-vdW": 0.89, "RPBE": 1.13}, {"member": "Al*, 8 in the cell, or 7.4 a nm²", "note": "Its own record lists doubts.", "rev-vdW-DF2": 0.68, "r²SCAN+rVV10": 0.7, "optB88-vdW": 0.68, "RPBE": 0.83}, {"member": "CH3*, 8 in the cell, or 7.4 a nm²", "note": "Its own record lists doubts.", "rev-vdW-DF2": 0.92, "r²SCAN+rVV10": 0.88, "optB88-vdW": 0.98, "RPBE": 1.26}, {"member": "Al*, 16 in the cell, or 14.9 a nm²", "note": "Its own record lists doubts.", "rev-vdW-DF2": 0.58, "r²SCAN+rVV10": 0.42, "optB88-vdW": 0.62, "RPBE": 0.8}, {"member": "F*, 16 in the cell, or 14.9 a nm²", "note": "Its own record lists doubts.", "rev-vdW-DF2": 1.54, "r²SCAN+rVV10": 1.49, "optB88-vdW": 1.6, "RPBE": 2.0}, {"member": "H*, 22 in the cell, or 20.5 a nm²", "rev-vdW-DF2": 0.91, "r²SCAN+rVV10": 1.18, "optB88-vdW": 0.92, "RPBE": 1.16}], "agreement": {"margin": 0.05, "all methods but RPBE": {"on_each_member's_sign": {"agree": 10, "disagree": 0}, "on_each_pair's_order": {"agree": 32, "disagree": 1, "too_close_to_tell": 12}}, "all methods": {"on_each_member's_sign": {"agree": 10, "disagree": 0}, "on_each_pair's_order": {"agree": 30, "disagree": 1, "too_close_to_tell": 14}}, "r²SCAN+rVV10 against rev-vdW-DF2": {"on_each_member's_sign": {"agree": 10, "disagree": 0}, "on_each_pair's_order": {"agree": 34, "disagree": 0, "too_close_to_tell": 11}, "mean_difference": -0.009, "mean_absolute_difference_as_percent_of_the_mean_size": 7.7, "mean_absolute_difference_in_changes_between_members_as_percent_of_their_mean_size": 39.9}, "optB88-vdW against rev-vdW-DF2": {"on_each_member's_sign": {"agree": 10, "disagree": 0}, "on_each_pair's_order": {"agree": 34, "disagree": 0, "too_close_to_tell": 11}, "mean_difference": 0.039, "mean_absolute_difference_as_percent_of_the_mean_size": 4.5, "mean_absolute_difference_in_changes_between_members_as_percent_of_their_mean_size": 8.5}, "RPBE against rev-vdW-DF2": {"on_each_member's_sign": {"agree": 10, "disagree": 0}, "on_each_pair's_order": {"agree": 33, "disagree": 0, "too_close_to_tell": 12}, "mean_difference": 0.263, "mean_absolute_difference_as_percent_of_the_mean_size": 30.2, "mean_absolute_difference_in_changes_between_members_as_percent_of_their_mean_size": 39.1}}}]}